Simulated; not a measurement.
{"formula": "TlIrTeO6", "space_group": "Imma", "property": "effective masses", "method": {"name": "r²SCAN without spin–orbit coupling or phonons, as the bare bands' conductivity masses, averaged over each edge's carriers at 300 K", "program": "The DFT code and BoltzTraP2 26.3.1", "known_error": "We have no test on magnets, whose masses depend strongly on the functional."}, "notes": ["A carrier's mass is the harmonic mean over directions.", "The distance to the next band is the least at one k-point, among the states within 0.1 eV of the edge.", "Spin–orbit coupling on its heavy atoms can change the masses markedly.", "The moments are held in their order, which a real crystal may have lost at 300 K. Another order, even of nearly the same energy, can halve or double a heavy mass.", "Coordinates of k are in the reciprocal axes of the conventional cell.", "The remaining notes are on the crystal's structure and ground state.", "The ground state's two gaps alone don't show whether spin–orbit coupling has inverted the bands.", "The magnetic orders were compared without spin–orbit coupling, which is strong on Ir, and can change which is lowest.", "r²SCAN can choose the wrong magnetic order, or give one to a crystal that really has none."], "caution": "Some of these results are doubtful; see the notes after them.", "structure": {"cell": {"a": 7.044, "b": 7.229, "c": 10.071}, "sites": [["Tl", "4e", 0, 0.25, 0.6204], ["Ir", "4c", 0.25, 0.25, 0.25], ["Te", "4a", 0, 0, 0], ["O", "4e", 0, 0.25, 0.3203], ["O", "4e", 0, 0.25, 0.9299], ["O", "16j", 0.2002, 0.0469, 0.1251]], "relaxed_in": "r²SCAN", "starting_structure": "a calculated one from the Alexandria database"}, "values": {"electron_mass_mₑ": 0.77, "electron_masses_by_direction_mₑ": {"along a": 0.31, "along b": 2.7, "along c": 3.2}, "electron_density_of_states_mass_mₑ": 1.2, "effective_density_of_conduction_states_at_300_K_per_cm3": 3.4e+19, "conduction_bottom_at": "zone-boundary point k = (0.5, 0, 0.5)", "distance_to_the_next_conduction_band_of_its_spin_eV": 0.13, "hole_mass_mₑ": 2.3, "hole_masses_by_direction_mₑ": {"along a": 1.6, "along b": 2.4, "along c": 3.6}, "hole_density_of_states_mass_mₑ": 3.6, "effective_density_of_valence_states_at_300_K_per_cm3": 1.7e+20, "valence_top_at": "near k = (0.39, 0, 0.3)", "distance_to_the_next_valence_band_of_its_spin_eV": 0.11}, "ground_state": {"method": "r²SCAN", "program": "dft", "energy_above_hull_meV_per_atom": 44, "magnetic_order": "antiferromagnetic"}, "notes_on_the_results": {"notes": ["HSE06 puts the conduction bottom at zone-boundary point k = (0, 0.5, 0.5), so the electrons' masses may differ from these.", "HSE06 puts the valence top at zone-boundary point k = (0.5, 0, 0.5), so the holes' masses may differ from these.", "The gap of these bands, 0.28 eV, is well under HSE06's, 1.33, but HSE06 can overstate the gaps of such compounds, so either may be the nearer.", "The real crystal may be a metal, without these band edges.", "The remaining notes are on the crystal's structure and ground state.", "Without a U, the gap in r²SCAN of a compound with moments on an open d shell can be several times too narrow."]}, "run_times": {"this_property": ["r²SCAN single point with band energies, 7 runs (18 atoms, 144 k-points, spin-polarised): from 15 s (bands at 1 k-point) to 1.9 min (bands at 275 k-points) on 16 vCPUs (Intel Xeon), summing to 6.6 min.", "BoltzTraP2, band interpolation and Boltzmann transport (18 atoms, 12 bands, 775 irreducible k-points): 40 s on 4 vCPUs (AMD EPYC).", "Together these used 1.8 vCPU-hours."]}}